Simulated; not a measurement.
{"formula": "C17H11Cl6NO4", "space_group": "P-1", "property": "electric field gradients and quadrupole couplings", "method": {"name": "r²SCAN+rVV10", "program": "dft", "known_error": "In our tests on 74 crystals, 83 quadrupole couplings of various elements lay typically 10% from the measured ones, and within 25% four times in five, though small ones can be far off."}, "notes": ["The gradients are for atoms at rest. Vzz is the tensor's principal value of largest size. A coupling is the size of eQVzz/h, for the isotope's tabulated quadrupole moment Q (Stone, IAEA, INDC(NDS)-0833, 2021). A site's number counts its element's sites in the structure's order.", "Our tests had no ²H, and no ¹⁴N in a molecule. Where water or a CH₃, NH₃ or NH₄ group turns, a measured coupling is an average, and can be far smaller.", "The remaining notes are on the crystal's structure and ground state.", "In a crystal of molecules, the gap in r²SCAN+rVV10 was typically 35 to 45% narrower than by G₀W₀ in our tests."], "caution": "Some of these results are doubtful; see the notes after them.", "values": {"sites": {"C1": {"Vzz_1e21_V_per_m2": 4.91, "asymmetry": 0.1}, "C2": {"Vzz_1e21_V_per_m2": 2.89, "asymmetry": 0.18}, "C3": {"Vzz_1e21_V_per_m2": 1.88, "asymmetry": 0.45}, "C4": {"Vzz_1e21_V_per_m2": 4.79, "asymmetry": 0.12}, "C5": {"Vzz_1e21_V_per_m2": -1.31, "asymmetry": 0.44}, "C6": {"Vzz_1e21_V_per_m2": 2.7, "asymmetry": 0.61}, "C7": {"Vzz_1e21_V_per_m2": 2.19, "asymmetry": 0.32}, "C8": {"Vzz_1e21_V_per_m2": -3.36, "asymmetry": 0.54}, "C9": {"Vzz_1e21_V_per_m2": 3.12, "asymmetry": 0.14}, "C10": {"Vzz_1e21_V_per_m2": 3.51, "asymmetry": 0.85}, "C11": {"Vzz_1e21_V_per_m2": 2.7, "asymmetry": 0.61}, "C12": {"Vzz_1e21_V_per_m2": -1.12, "asymmetry": 0.49}, "C13": {"Vzz_1e21_V_per_m2": -3.39, "asymmetry": 0.56}, "C14": {"Vzz_1e21_V_per_m2": 2.13, "asymmetry": 0.19}, "C15": {"Vzz_1e21_V_per_m2": 3.55, "asymmetry": 0.8}, "C16": {"Vzz_1e21_V_per_m2": -2.79, "asymmetry": 0.42}, "C17": {"Vzz_1e21_V_per_m2": 2.17, "asymmetry": 0.18}, "H1": {"Vzz_1e21_V_per_m2": 2.78, "asymmetry": 0.09, "isotope": "2H", "quadrupole_coupling_size_MHz": 0.192, "highest_NQR_line_MHz": 0.148}, "H2": {"Vzz_1e21_V_per_m2": 2.72, "asymmetry": 0.1, "isotope": "2H", "quadrupole_coupling_size_MHz": 0.188, "highest_NQR_line_MHz": 0.145}, "H3": {"Vzz_1e21_V_per_m2": 2.71, "asymmetry": 0.01, "isotope": "2H", "quadrupole_coupling_size_MHz": 0.188, "highest_NQR_line_MHz": 0.141}, "H4": {"Vzz_1e21_V_per_m2": 2.73, "asymmetry": 0.09, "isotope": "2H", "quadrupole_coupling_size_MHz": 0.188, "highest_NQR_line_MHz": 0.145}, "H5": {"Vzz_1e21_V_per_m2": 2.75, "asymmetry": 0.09, "isotope": "2H", "quadrupole_coupling_size_MHz": 0.19, "highest_NQR_line_MHz": 0.147}, "H6": {"Vzz_1e21_V_per_m2": 2.76, "asymmetry": 0.09, "isotope": "2H", "quadrupole_coupling_size_MHz": 0.191, "highest_NQR_line_MHz": 0.147}, "H7": {"Vzz_1e21_V_per_m2": 2.71, "asymmetry": 0.09, "isotope": "2H", "quadrupole_coupling_size_MHz": 0.187, "highest_NQR_line_MHz": 0.144}, "H8": {"Vzz_1e21_V_per_m2": 2.87, "asymmetry": 0.08, "isotope": "2H", "quadrupole_coupling_size_MHz": 0.198, "highest_NQR_line_MHz": 0.153}, "H9": {"Vzz_1e21_V_per_m2": 2.72, "asymmetry": 0.01, "isotope": "2H", "quadrupole_coupling_size_MHz": 0.188, "highest_NQR_line_MHz": 0.141}, "H10": {"Vzz_1e21_V_per_m2": 2.86, "asymmetry": 0.08, "isotope": "2H", "quadrupole_coupling_size_MHz": 0.198, "highest_NQR_line_MHz": 0.152}, "H11": {"Vzz_1e21_V_per_m2": 2.89, "asymmetry": 0.08, "isotope": "2H", "quadrupole_coupling_size_MHz": 0.2, "highest_NQR_line_MHz": 0.154}, "O1": {"Vzz_1e21_V_per_m2": 18.3, "asymmetry": 0.87, "isotope": "17O", "quadrupole_coupling_size_MHz": 11.3, "highest_NQR_line_MHz": 3.06}, "O2": {"Vzz_1e21_V_per_m2": 18.6, "asymmetry": 0.9, "isotope": "17O", "quadrupole_coupling_size_MHz": 11.5, "highest_NQR_line_MHz": 3.1}, "O3": {"Vzz_1e21_V_per_m2": -15.8, "asymmetry": 0.1, "isotope": "17O", "quadrupole_coupling_size_MHz": 9.79, "highest_NQR_line_MHz": 2.93}, "O4": {"Vzz_1e21_V_per_m2": -15.6, "asymmetry": 0.08, "isotope": "17O", "quadrupole_coupling_size_MHz": 9.67, "highest_NQR_line_MHz": 2.9}, "N": {"Vzz_1e21_V_per_m2": -6.28, "asymmetry": 0.26, "isotope": "14N", "quadrupole_coupling_size_MHz": 3.11, "highest_NQR_line_MHz": 2.53}, "Cl1": {"Vzz_1e21_V_per_m2": 37.7, "asymmetry": 0.01, "Vzz_axis": "towards a neighbouring C", "isotope": "35Cl", "quadrupole_coupling_size_MHz": 74.6, "highest_NQR_line_MHz": 37.3}, "Cl2": {"Vzz_1e21_V_per_m2": 36.1, "asymmetry": 0.11, "Vzz_axis": "towards a neighbouring C", "isotope": "35Cl", "quadrupole_coupling_size_MHz": 71.3, "highest_NQR_line_MHz": 35.7}, "Cl3": {"Vzz_1e21_V_per_m2": 36.7, "asymmetry": 0.15, "Vzz_axis": "towards a neighbouring C", "isotope": "35Cl", "quadrupole_coupling_size_MHz": 72.5, "highest_NQR_line_MHz": 36.4}, "Cl4": {"Vzz_1e21_V_per_m2": 35.9, "asymmetry": 0.16, "Vzz_axis": "along b (towards a neighbouring C)", "isotope": "35Cl", "quadrupole_coupling_size_MHz": 71.0, "highest_NQR_line_MHz": 35.6}, "Cl5": {"Vzz_1e21_V_per_m2": 37.3, "asymmetry": 0.03, "Vzz_axis": "towards a neighbouring C", "isotope": "35Cl", "quadrupole_coupling_size_MHz": 73.8, "highest_NQR_line_MHz": 36.9}, "Cl6": {"Vzz_1e21_V_per_m2": 36.3, "asymmetry": 0.17, "Vzz_axis": "towards a neighbouring C", "isotope": "35Cl", "quadrupole_coupling_size_MHz": 71.8, "highest_NQR_line_MHz": 36.1}}}, "structure": {"cell": {"a": 8.922, "b": 11.204, "c": 11.139, "alpha": 119.8, "beta": 93.32, "gamma": 90.36}, "sites": [["C", "2i", 0.028, 0.1294, 0.3382], ["C", "2i", 0.0968, 0.4424, 0.6886], ["C", "2i", 0.1016, 0.2839, 0.5779], ["C", "2i", 0.1117, 0.8165, 0.3789], ["C", "2i", 0.1917, 0.5033, 0.6163], ["C", "2i", 0.1945, 0.4491, 0.8072], ["C", "2i", 0.2557, 0.0648, 0.0372], ["C", "2i", 0.2564, 0.1862, 0.0322], ["C", "2i", 0.2794, 0.2904, 0.5959], ["C", "2i", 0.2731, 0.6377, 0.7175], ["C", "2i", 0.3035, 0.3599, 0.7518], ["C", "2i", 0.3148, 0.3992, 0.5524], ["C", "2i", 0.3617, 0.0538, 0.1272], ["C", "2i", 0.3584, 0.295, 0.1142], ["C", "2i", 0.4614, 0.4799, 0.6184], ["C", "2i", 0.4628, 0.2789, 0.2021], ["C", "2i", 0.4664, 0.1591, 0.2103], ["H", "2i", 0.0175, 0.8602, 0.7484], ["H", "2i", 0.0486, 0.935, 0.6431], ["H", "2i", 0.1217, 0.5159, 0.5403], ["H", "2i", 0.1376, 0.0836, 0.3168], ["H", "2i", 0.1424, 0.9237, 0.415], ["H", "2i", 0.138, 0.7523, 0.271], ["H", "2i", 0.1732, 0.7815, 0.4424], ["H", "2i", 0.1777, 0.9798, 0.9714], ["H", "2i", 0.3122, 0.3507, 0.4398], ["H", "2i", 0.3586, 0.3882, 0.1077], ["H", "2i", 0.4516, 0.8515, 0.7207], ["O", "2i", 0.0399, 0.2677, 0.4539], ["O", "2i", 0.048, 0.1895, 0.6109], ["O", "2i", 0.2193, 0.747, 0.7895], ["O", "2i", 0.413, 0.5608, 0.4078], ["N", "2i", 0.4276, 0.6142, 0.716], ["Cl", "2i", 0.081, 0.4876, 0.2727], ["Cl", "2i", 0.1294, 0.1996, 0.9167], ["Cl", "2i", 0.1803, 0.5654, 0.9766], ["Cl", "2i", 0.3637, 0.904, 0.1357], ["Cl", "2i", 0.3722, 0.1349, 0.5063], ["Cl", "2i", 0.4594, 0.3437, 0.8358]], "relaxed_in": "r²SCAN+rVV10", "starting_structure": "a measured one from the Crystallography Open Database"}, "ground_state": {"method": "r²SCAN+rVV10", "program": "dft", "energy_above_hull_meV_per_atom": 298, "magnetic_order": "none"}, "notes_on_the_results": {"notes": ["By Löwdin's projections, Cl1's p orbital along the axis of Vzz holds 1.25 electrons, and the two across it 1.95 each on average; Cl3's p orbital along the axis of Vzz holds 1.25 electrons, and the two across it 1.92 each on average; Cl5's p orbital along the axis of Vzz holds 1.26 electrons, and the two across it 1.95 each on average. These counts move charge from anions to cations, so they compare only between sites with like neighbours, and to about 0.03 electron. In our tests such counts followed large changes of a gradient, but not always those of about 10%.", "Where the asymmetry is near 1, Vzz's sign and axis say little.", "The remaining notes are on the crystal's structure and ground state.", "Its volume ends 5% smaller than in the measured structure from which it began. The calculation leaves out thermal and zero-point expansion."]}, "run_times": {"this_property": ["r²SCAN+rVV10 single point with electric field gradients (78 atoms, 60 k-points): 2.1 min on 16 vCPUs (Intel Xeon).", "r²SCAN+rVV10 single point (78 atoms, 60 k-points): 71 s on 16 vCPUs (AMD EPYC).", "Together these used 53 vCPU-minutes."]}}